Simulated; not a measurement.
{"material": "amorphous Ta₀.₉Nb₀.₁O₂.₁₄N₀.₂₄ on monolayer WSe₂", "family": "amorphous insulators on monolayer channels", "design": {"channel": "WSe2", "host": "Ta", "guest": "Nb", "share": 0.1, "nitrogen": 0.1}, "what": "one cell of amorphous Ta₀.₉Nb₀.₁O₂.₁₄N₀.₂₄", "formula": "Nb3Ta26N7O62", "method": "Quenched from the melt with the learned potential PET-MAD, which also gave the vibrations, and relaxed with its cell in r²SCAN (our DFT code). The gap with vibrations is from one snapshot, so its difference from the gap at rest is noisy. A gap is at Γ. It passes over one filled level for every 20 anions, and up to as many empty ones that are spread over fewer than ten atoms. The optical permittivity is from r²SCAN in VASP.", "check_against_measurements": {"summary": "This method failed its check, against 20 barriers for holes by photoemission on MoS₂ and WS₂ of one or more layers. A change of insulator was 1.31 eV off (root mean square), where 0.5 was allowed and predicting no change gives 1.28. The values were 1.0 eV off, and the worst, one each of TiO₂ and ZnO, 2.5 eV. Three changes of channel on silica were 0.95 eV off, against 0.57. Six conduction edges by internal photoemission were from 0.4 eV too low to 1.4 eV too high. These figures are from before hydrogen was tethered to the anions in the melt. The channel's gap, which the barrier for electrons subtracts, is unchecked, as are the density, the permittivity and the bonds.", "properties": {}}, "caveats": ["By our own rule, a cell is partly crystallised if its cations' strongest Bragg peak is over half a perfect crystal's. Glassy ones have 0.15 to 0.4 of it, and some lie between.", "The hybrid's gaps of these glasses can miss those of real films by about 2 eV either way. Silica's is 9.9 eV against a measured 8.9 (Afanas'ev and Stesmans, 2000)."], "quench_ps": 13.8, "partly_crystallised": false, "density_g_cm3": 7.243, "optical_permittivity_zz": 4.732, "gap_ev": {"r2scan": 3.237, "hse06": 4.12, "dielectric_dependent_pbe0": 4.565, "dielectric_dependent_pbe0_with_vibrations": 4.352}, "cations": {"Nb": {"anions_around": 6.0, "median_bond_angstrom": 1.998}, "Ta": {"anions_around": 5.5, "median_bond_angstrom": 1.957}}, "largest_force_left_ev_angstrom": 0.04, "structure_from_learned_potential": {"lattice_angstrom": [[11.244, 0.0, 0.0], [0.0, 11.244, 0.0], [0.0, 0.0, 11.244]], "sites_fractional": [["O", 0.9515, 0.0668, 0.6084], ["O", 0.2531, 0.5217, 0.8295], ["O", 0.3569, 0.1694, 0.0594], ["O", 0.3505, 0.3842, 0.1716], ["Ta", 0.6703, 0.7955, 0.2941], ["O", 0.0034, 0.038, 0.8187], ["O", 0.9217, 0.1145, 0.2478], ["Ta", 0.4197, 0.9369, 0.7963], ["Ta", 0.3986, 0.6013, 0.805], ["O", 0.5015, 0.3148, 0.4839], ["O", 0.1095, 0.4831, 0.2963], ["Ta", 0.2086, 0.4724, 0.4281], ["O", 0.3135, 0.908, 0.2426], ["O", 0.2301, 0.8914, 0.9973], ["O", 0.9285, 0.5261, 0.4812], ["Nb", 0.4334, 0.6906, 0.4839], ["O", 0.6574, 0.6746, 0.1636], ["O", 0.0305, 0.666, 0.0055], ["Ta", 0.4686, 0.1804, 0.57], ["O", 0.4528, 0.5787, 0.9634], ["O", 0.2951, 0.3374, 0.3938], ["O", 0.1311, 0.8778, 0.7069], ["Ta", 0.6227, 0.9411, 0.5832], ["N", 0.6745, 0.8174, 0.961], ["Ta", 0.3106, 0.8018, 0.1106], ["Ta", 0.7475, 0.4339, 0.1854], ["O", 0.2254, 0.6702, 0.143], ["O", 0.166, 0.4408, 0.5922], ["Ta", 0.0567, 0.1692, 0.3313], ["O", 0.5913, 0.4511, 0.2635], ["O", 0.4665, 0.7779, 0.0569], ["O", 0.6219, 0.1135, 0.5786], ["O", 0.6665, 0.4833, 0.0241], ["Nb", 0.4633, 0.3464, 0.3084], ["Ta", 0.398, 0.1976, 0.904], ["Ta", 0.9517, 0.639, 0.8664], ["O", 0.5928, 0.9212, 0.1997], ["N", 0.8884, 0.5255, 0.1723], ["Ta", 0.6139, 0.9538, 0.0388], ["O", 0.0113, 0.2904, 0.4342], ["O", 0.7854, 0.6423, 0.9045], ["Ta", 0.9649, 0.9129, 0.6675], ["Ta", 0.7081, 0.3296, 0.9274], ["Ta", 0.0497, 0.5707, 0.1576], ["Ta", 0.1569, 0.7292, 0.6159], ["O", 0.5133, 0.7453, 0.3457], ["O", 0.4215, 0.224, 0.7213], ["O", 0.5937, 0.9013, 0.7646], ["O", 0.903, 0.8065, 0.8042], ["O", 0.8244, 0.2309, 0.8554], ["O", 0.7149, 0.4377, 0.5484], ["N", 0.1318, 0.0353, 0.3989], ["O", 0.5603, 0.2588, 0.9241], ["O", 0.3184, 0.6606, 0.6372], ["O", 0.3808, 0.0918, 0.4501], ["Ta", 0.6442, 0.5288, 0.6681], ["Ta", 0.2813, 0.9684, 0.3962], ["O", 0.3728, 0.7826, 0.8184], ["O", 0.4375, 0.9994, 0.6445], ["Ta", 0.7235, 0.7813, 0.7919], ["O", 0.0106, 0.9567, 0.0449], ["N", 0.0775, 0.2837, 0.7571], ["O", 0.5402, 0.5832, 0.5367], ["O", 0.1245, 0.437, 0.0669], ["O", 0.1311, 0.1642, 0.9995], ["O", 0.1261, 0.6375, 0.4745], ["O", 0.1548, 0.2306, 0.2177], ["O", 0.4813, 0.4827, 0.7265], ["O", 0.8624, 0.2794, 0.615], ["O", 0.5212, 0.8088, 0.571], ["O", 0.2839, 0.831, 0.4891], ["O", 0.9707, 0.4735, 0.8488], ["O", 0.7936, 0.3442, 0.3291], ["N", 0.7509, 0.0485, 0.0384], ["O", 0.7052, 0.4307, 0.7939], ["O", 0.7752, 0.8991, 0.655], ["Ta", 0.9532, 0.6862, 0.4208], ["Ta", 0.606, 0.6528, 0.0042], ["O", 0.2912, 0.0537, 0.8404], ["O", 0.5107, 0.2117, 0.2571], ["O", 0.4939, 0.0221, 0.9299], ["N", 0.9912, 0.8086, 0.5363], ["Ta", 0.944, 0.1945, 0.7359], ["O", 0.293, 0.3229, 0.9144], ["Ta", 0.8762, 0.9975, 0.134], ["Ta", 0.1281, 0.0219, 0.9332], ["O", 0.7875, 0.7066, 0.3849], ["Nb", 0.2347, 0.312, 0.0837], ["N", 0.0692, 0.6339, 0.7257], ["O", 0.7545, 0.6573, 0.6686], ["O", 0.8187, 0.8695, 0.2164], ["O", 0.3387, 0.5721, 0.3982], ["Ta", 0.8578, 0.377, 0.4781], ["O", 0.6715, 0.9138, 0.4281], ["O", 0.5839, 0.6648, 0.8051], ["O", 0.0198, 0.7076, 0.2724], ["Ta", 0.1194, 0.452, 0.753], ["O", 0.7745, 0.3025, 0.0854]]}, "structure_after_r2scan": {"lattice_angstrom": [[10.671, -0.327, 0.094], [-0.327, 11.413, -0.098], [0.094, -0.098, 11.445]], "sites_fractional": [["O", 0.9592, 0.0539, 0.6154], ["O", 0.2478, 0.5109, 0.8261], ["O", 0.2984, 0.1466, 0.0237], ["O", 0.3378, 0.3809, 0.1734], ["Ta", 0.6718, 0.8186, 0.3039], ["O", 0.0178, 0.0405, 0.8237], ["O", 0.9385, 0.1318, 0.2734], ["Ta", 0.3975, 0.9335, 0.8141], ["Ta", 0.3987, 0.602, 0.7962], ["O", 0.4801, 0.2954, 0.48], ["O", 0.1235, 0.5025, 0.2782], ["Ta", 0.1814, 0.4614, 0.4226], ["O", 0.3019, 0.9132, 0.2291], ["O", 0.2568, 0.9094, 0.9622], ["O", 0.9032, 0.5256, 0.4701], ["Nb", 0.451, 0.6635, 0.4838], ["O", 0.6592, 0.69, 0.1777], ["O", 0.9965, 0.6424, 0.9944], ["Ta", 0.4765, 0.1687, 0.5767], ["O", 0.4692, 0.5883, 0.9445], ["O", 0.2537, 0.3086, 0.3847], ["O", 0.1483, 0.875, 0.6963], ["Ta", 0.6112, 0.9383, 0.5965], ["N", 0.6731, 0.8231, 0.9627], ["Ta", 0.303, 0.8199, 0.0919], ["Ta", 0.7423, 0.4254, 0.1956], ["O", 0.2086, 0.6853, 0.1108], ["O", 0.1452, 0.4413, 0.5882], ["Ta", 0.0984, 0.1932, 0.3399], ["O", 0.5796, 0.4455, 0.2745], ["O", 0.4643, 0.7814, 0.0628], ["O", 0.6358, 0.1139, 0.5852], ["O", 0.6681, 0.4831, 0.045], ["Nb", 0.4422, 0.3368, 0.31], ["Ta", 0.408, 0.2014, 0.896], ["Ta", 0.9347, 0.6302, 0.8424], ["O", 0.5919, 0.93, 0.2014], ["N", 0.8787, 0.5328, 0.2032], ["Ta", 0.6192, 0.961, 0.0431], ["O", 0.0237, 0.3278, 0.4166], ["O", 0.7571, 0.6446, 0.913], ["Ta", 0.9751, 0.9037, 0.6723], ["Ta", 0.7256, 0.3317, 0.9335], ["Ta", 0.0438, 0.5835, 0.1504], ["Ta", 0.1624, 0.7265, 0.6069], ["O", 0.5064, 0.7452, 0.3502], ["O", 0.4412, 0.2267, 0.7302], ["O", 0.5838, 0.9026, 0.7747], ["O", 0.9059, 0.8084, 0.8089], ["O", 0.825, 0.2301, 0.8448], ["O", 0.7065, 0.4043, 0.5703], ["N", 0.1516, 0.0529, 0.405], ["O", 0.5747, 0.2448, 0.9503], ["O", 0.325, 0.6513, 0.6241], ["O", 0.4156, 0.06, 0.4541], ["Ta", 0.6516, 0.5188, 0.6755], ["Ta", 0.2877, 0.9602, 0.39], ["O", 0.363, 0.7712, 0.8149], ["O", 0.4353, 0.9997, 0.6626], ["Ta", 0.7135, 0.7822, 0.7984], ["O", 0.044, 0.9785, 0.0688], ["N", 0.098, 0.2781, 0.757], ["O", 0.586, 0.5903, 0.5252], ["O", 0.1113, 0.4435, 0.0632], ["O", 0.0827, 0.2062, 0.986], ["O", 0.1243, 0.6261, 0.47], ["O", 0.1623, 0.2136, 0.1936], ["O", 0.4741, 0.4817, 0.7095], ["O", 0.8902, 0.2692, 0.6054], ["O", 0.5073, 0.8067, 0.569], ["O", 0.2679, 0.8276, 0.4801], ["O", 0.9446, 0.4634, 0.8297], ["O", 0.7766, 0.3281, 0.336], ["N", 0.7684, 0.0545, 0.0516], ["O", 0.6849, 0.4306, 0.8109], ["O", 0.7691, 0.8844, 0.6579], ["Ta", 0.9498, 0.683, 0.4141], ["Ta", 0.6175, 0.6551, 0.0257], ["O", 0.2862, 0.0707, 0.8227], ["O", 0.4874, 0.2085, 0.2471], ["O", 0.4902, 0.0236, 0.9384], ["N", 0.9911, 0.7955, 0.5409], ["Ta", 0.9535, 0.1851, 0.7329], ["O", 0.3335, 0.3398, 0.93], ["Ta", 0.8983, 0.0208, 0.1545], ["Ta", 0.1389, 0.0623, 0.9474], ["O", 0.7844, 0.7227, 0.3857], ["Nb", 0.2192, 0.3217, 0.0687], ["N", 0.0735, 0.6363, 0.7281], ["O", 0.7952, 0.6296, 0.7041], ["O", 0.8321, 0.8907, 0.2302], ["O", 0.3498, 0.5269, 0.4144], ["Ta", 0.8506, 0.3674, 0.4771], ["O", 0.6668, 0.9227, 0.4371], ["O", 0.5784, 0.6738, 0.7506], ["O", 0.0295, 0.7161, 0.2713], ["Ta", 0.1068, 0.4452, 0.7472], ["O", 0.7968, 0.3117, 0.0842]]}, "run_times": ["r²SCAN and HSE06 on the channel in our DFT code, 2 runs (3 to 12 atoms): 24 to 45 s each on 16 vCPUs (AMD EPYC, Intel Xeon).", "melt, quench and vibrations of the glass with PET-MAD, 6 runs (98 atoms): 1,876 to 2,404 s each on 4 vCPUs (AMD EPYC).", "r²SCAN relaxation of the glass in our DFT code, 6 runs (98 atoms): 237 to 510 s each on 16 vCPUs (AMD EPYC, Intel Xeon).", "levels of the glass in our DFT code, once with HSE06 and twice with dielectric-dependent PBE0, 6 runs (98 atoms): 251 to 741 s each on 16 vCPUs (AMD EPYC, Intel Xeon).", "melt and quench of the film with PET-MAD, 16 runs (130 atoms): 997 to 2,521 s each on 4 vCPUs (AMD EPYC, Intel Xeon).", "relaxation of the sheet on the film with PET-MAD and D3, 16 runs (166 atoms): 310 to 931 s each on 4 vCPUs (AMD EPYC, Intel Xeon).", "r²SCAN+rVV10 relaxation of the stack in our DFT code, 16 runs (166 atoms): 125 to 437 s each on 16 vCPUs (AMD EPYC, Intel Xeon)."]}